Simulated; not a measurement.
{"formula": "Ag6ZrF12", "space_group": "R-3", "property": "Bader charges", "method": {"name": "r²SCAN, with Bader's analysis of the density", "program": "our DFT code", "known_error": "In our tests on over 100 crystals, our DFT code's and VASP's mean charges of an element differed by 0.01 e in the median, and by about 0.3 e at most, in perchlorates, where our DFT code's match a calculation with all the electrons."}, "notes": ["Sites are numbered by element in the order of the structure's list, and are given only where an element's atoms differ by 0.05 e or more.", "A Bader charge is not an oxidation state: in a salt it's usually smaller, and in an alloy it also counts how the atoms share the space.", "Our own script averages the atoms' charges, and gives any maximum of the density on a bond between two like atoms of a non-metal or metalloid to those atoms.", "Electrons between the atoms, as in an electride, count as an atom's unless the density has a maximum there.", "The remaining notes are on the crystal's structure and ground state.", "Without a U, r²SCAN can turn an insulating oxide or halide with moments into a metal.", "r²SCAN can give a metal moments that are too large, or that the real one lacks, and can choose the wrong order."], "values": {"mean_charges_e": {"Ag": 0.98, "Zr": 2.87, "F": -0.73}, "charges_of_unlike_sites_e": {"F1": -0.7, "F2": -0.76}, "mean_basin_volumes_Å3": {"Ag": 18.4, "Zr": 9.8, "F": 14.2}}, "structure": {"cell": {"a": 10.207, "c": 9.678}, "sites": [["Ag", "18f", 0.037, 0.246, 0.6445], ["Zr", "3a", 0, 0, 0], ["F", "18f", 0.0168, 0.2308, 0.3969], ["F", "18f", 0.0473, 0.182, 0.8832]], "relaxed_in": "r²SCAN", "starting_structure": "a calculated one from the Alexandria database"}, "ground_state": {"method": "r²SCAN", "program": "our DFT code", "energy_above_hull_meV_per_atom": 31, "magnetic_order": "ferromagnetic"}, "notes_on_the_results": {"notes": ["The remaining notes are on the crystal's structure and ground state.", "The ground state's Fermi level lies about 0.3 eV below a gap of about 1.7 eV, with 2 holes between them for every 19 atoms."]}, "run_times": {"this_property": ["Our DFT code, r²SCAN single point with Bader charges (19 atoms, 324 k-points, spin-polarised): 54 s on 16 vCPUs (AMD EPYC)."]}}